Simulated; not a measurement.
{"formula": "Ca2GeO4", "space_group": "I4/mmm", "property": "spin–orbit splittings at the band edges", "method": {"name": "r²SCAN with spin–orbit coupling", "program": "dft", "known_error": "In our tests on 11 semiconductors with no atom heavier than tellurium, r²SCAN's split-off energies were typically 5% under the measured ones (in Carrier and Wei, arXiv:cond-mat/0403409), while its gaps are usually too narrow, and its spin splittings have had only one test against measurement (Sakano et al., arXiv:1205.3005)."}, "notes": ["The bands, and so the gap, were made self-consistent with spin–orbit coupling, with no atom moved.", "The crystal has an inversion, which with time reversal keeps every level twofold, so no band's spins are split.", "Coordinates of k are in the reciprocal axes of the conventional cell.", "The remaining notes are on the crystal's structure and ground state.", "A real form can lie above another if it is made at high pressure or temperature. DFT can also misrank two forms, as r²SCAN puts rutile above anatase, and hcp Co above bcc.", "The gap in r²SCAN is typically 20 to 30% too narrow, by our tests."], "values": {"r²SCAN_gap_without_the_coupling_eV": 4.03, "r²SCAN_gap_with_the_coupling_eV": 4.03, "valence_top_at": "zone-boundary point k = (0.5, 0.5, 0)", "conduction_bottom_at": "Γ", "valence_spin_splitting_meV": 0, "valence_spin_splitting_coefficient_α_eV_Å": 0, "conduction_spin_splitting_meV": 0, "conduction_spin_splitting_coefficient_α_eV_Å": 0}, "structure": {"cell": {"a": 3.73, "c": 11.706}, "sites": [["Ca", "4e", 0, 0, 0.3543], ["Ge", "2a", 0, 0, 0], ["O", "4c", 0, 0.5, 0], ["O", "4e", 0, 0, 0.1614]], "relaxed_in": "r²SCAN", "starting_structure": "a calculated one from the Materials Project"}, "ground_state": {"method": "r²SCAN", "program": "dft", "energy_above_hull_meV_per_atom": 99, "magnetic_order": "none"}, "notes_on_the_results": {"notes": ["Without the coupling, neither edge is a threefold level that lies clear of the other bands, so no split-off energy is given.", "The remaining notes are on the crystal's structure and ground state.", "The crystal lies 99 meV per atom above another structure of this formula, a measured one (COD 2104154) in space group Pnma."]}, "run_times": {"this_property": ["r²SCAN+SOC single point with band energies (7 atoms, 100 k-points, with a search for the band edges): 14 s on 16 vCPUs (AMD EPYC)."]}}